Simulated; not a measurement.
{"formula": "Na3CoCr3O8", "space_group": "R-3m", "property": "band gap", "method": {"name": "HSE06, without phonons or spin–orbit coupling", "program": "dft", "known_error": "In our tests on 44 magnetic insulators of 3d metals, HSE06 missed the measured gap, mostly an edge of absorption, by 0.7 eV on average, and was usually too wide."}, "notes": ["Whether the gap is direct is judged in the zone of the magnetic cell, which is twice as large as the crystal's primitive cell and folds its bands.", "The remaining notes are on the crystal's structure and ground state.", "r²SCAN+U can choose the wrong magnetic order, or give one to a crystal that really has none."], "caution": "Some of these results are doubtful; see the notes after them.", "structure": {"cell": {"a": 5.857, "c": 16.083}, "sites": [["Na", "9d", 0.5, 0, 0.5], ["Co", "3a", 0, 0, 0], ["Cr", "9e", 0.5, 0, 0], ["O", "6c", 0, 0, 0.2672], ["O", "18h", 0.1604, 0.8396, 0.0625]], "relaxed_in": "r²SCAN+U (U = 2.3 eV on Co and 1 eV on Cr)", "starting_structure": "a calculated one from the Alexandria database"}, "values": {"band_gap_eV": 2.12, "gap_type": "direct", "least_direct_gap_eV": 2.12, "sizes_of_the_largest_moments_within_atomic_spheres_μB": {"Cr": 2.45, "Co": 1.17}}, "ground_state": {"method": "r²SCAN+U", "program": "dft", "energy_above_hull_meV_per_atom": 52, "band_gap_eV": 0.85, "magnetic_order": "antiferromagnetic"}, "notes_on_the_results": {"notes": ["HSE06's state is the lower of two that were found with the d or f orbitals filled differently, by 24 meV per atom.", "The remaining notes are on the crystal's structure and ground state.", "In its magnetic order, a distortion shifts atoms by up to 0.01 Å, which is averaged out in the structure that is given."]}, "run_times": {"this_property": ["HSE06 single point with band energies, 2 runs (30 atoms, 24 k-points, bands at 5 k-points, spin-polarised): 3.1 to 3.4 min each on 16 vCPUs (Intel Xeon).", "PBEsol+U single point, 2 runs (30 atoms, 8 k-points, spin-polarised): 9 to 12 s each on 4 vCPUs (Intel Xeon).", "PBEsol+U search for the lowest filling of the orbitals (30 atoms, 8 k-points, spin-polarised, light settings): 3.4 min on 4 vCPUs (Intel Xeon).", "Together these used 2.0 vCPU-hours."]}}